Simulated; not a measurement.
{"formula": "Rb3Ba2USe6", "space_group": "C2/m", "property": "relaxed structure and formation energy", "method": {"name": "r²SCAN+rVV10", "program": "dft", "known_error": "On compounds of Pa to Cm in our tests, with or without rVV10, it missed over 50 measured formation enthalpies by 0.07 to 0.08 eV per atom and 147 volumes by 2.2% on average. Its competing phases and elements may have used any of our builds. Put on one zero, their energies agreed within 0.13 meV per atom in nine of ten, but about one magnetic run in fifty ended in another state."}, "notes": ["A learned potential took the relaxation's first steps, and DFT finished it. No distortion of lower symmetry was looked for, except any that an order of spins or orbitals brings, so the crystal may be unstable against one.", "The values with spin–orbit coupling rest on a further run, with no atom moved and the spins started along c. All the others leave it out. With Pa to Cm we haven't tested the coupling's effect on the formation energy against measurement, and it can differ much between functionals and between programs.", "The hull is built from a list of measured and predicted phases of these elements, in the same method. Most of those were relaxed by a learned potential and then loosely by DFT, which in a few left the potential's cell as it was.", "In our tests the cohesive energies of Th to Cm missed by up to 1 eV per atom.", "A label such as Rb1 counts that element's sites, in the structure's order.", "The formation energy is relative to bcc Rb, bcc Ba, α-U and trigonal Se.", "Our list of phases has no other structure of this formula, so none was compared.", "A partly filled 5f shell has several states in r²SCAN, and a calculation can end in one that is up to 0.1 eV per atom above the lowest, with another gap and another ranking of the magnetic orders.", "The moments on uranium are the spins alone, without the orbital moment, which opposes the spin and is usually as large or larger. The real moments on uranium, and their order, may be quite different, or they may vanish.", "Uranium has no stable isotope, so this crystal is radioactive.", "Its gap is called direct or indirect in the zone of the magnetic cell, which is twice as large as the crystal's primitive cell and folds its bands. r²SCAN puts the filled 5f levels of uranium too high and the empty ones too low, so the real gap may be much wider than r²SCAN's.", "With spin–orbit coupling a gap in r²SCAN+rVV10 is usually too narrow, so it needn't be nearer the real one than the gap without.", "r²SCAN+rVV10 can choose the wrong magnetic order, or give one to a crystal that really has none."], "caution": "Some of these results are doubtful; see the notes after them.", "values": {"formation_energy_eV_per_atom": -1.809, "energy_above_hull_meV_per_atom": 0, "cohesive_energy_eV_per_atom": 4.24, "band_gap_eV": 1.4, "gap_is_direct": true, "least_direct_gap_eV": 1.4, "density_g_per_cm3": 4.9, "volume_Å3_per_atom": 35.13, "magnetic_order": "antiferromagnetic", "kind_of_order_is_decided_in_this_method": true, "net_moment_μB_per_formula_unit": 0.0, "formation_energy_with_spin_orbit_eV_per_atom": -1.818, "band_gap_with_spin_orbit_eV": 1.19, "dimensions_of_bonding": 3, "is_polar": false, "nearest_neighbours_Å": {"U–Se": 2.79, "Ba–Se": 3.25, "Rb–Se": 3.38}, "neighbours": {"Rb1": "6 Se (4 at 3.38 and 2 at 3.78 Å) [RbSe₆ octahedron, uneven bonds, angles 72 to 108°]", "Rb2": "6 Se (2 at 3.40, 2 at 3.43 and 2 at 3.69 Å) [RbSe₆ octahedron, angles 71 to 102°]", "Ba": "6 Se at 3.25 Å [BaSe₆ octahedron, angles 75 to 98°]", "U": "6 Se (2 at 2.79 and 4 at 2.80 Å) [USe₆ octahedron]", "Se1": "1 U at 2.79 Å, 2 Ba at 3.25 Å and 3 Rb (2 at 3.43 and 1 at 3.78 Å)", "Se2": "1 U at 2.80 Å, 2 Ba at 3.25 Å and 3 Rb (1 at 3.38, 1 at 3.40 and 1 at 3.69 Å)"}, "lowest_mixture_of_other_formulas": [{"formula": "Rb3USe4", "space_group": "P2/c", "share_of_atoms": 0.667, "formation_energy_eV_per_atom": -1.481, "structure_is_from": "Alexandria"}, {"formula": "BaSe", "space_group": "Fm-3m", "share_of_atoms": 0.333, "formation_energy_eV_per_atom": -2.395, "structure_is_from": "the Materials Project"}], "energy_above_that_mixture_meV_per_atom": -24}, "structure": {"cell": {"a": 7.919, "b": 13.671, "c": 8.23, "beta": 108.86}, "sites": [["Rb", "2a", 0, 0, 0], ["Rb", "4g", 0, 0.3263, 0], ["Ba", "4h", 0, 0.1658, 0.5], ["U", "2d", 0, 0.5, 0.5], ["Se", "4i", 0.2821, 0, 0.7067], ["Se", "8j", 0.2137, 0.3548, 0.7057]], "relaxed_in": "r²SCAN+rVV10", "before_relaxation": {"source": "a calculated one from the Alexandria database", "space_group": "C2/m", "cell": {"a": 8.011, "b": 13.85, "c": 8.39, "beta": 108.82}, "sites": [["Rb", "2a", 0, 0, 0], ["Rb", "4g", 0, 0.3301, 0], ["Ba", "4h", 0, 0.1664, 0.5], ["U", "2d", 0, 0.5, 0.5], ["Se", "4i", 0.2817, 0, 0.7018], ["Se", "8j", 0.2121, 0.3559, 0.7035]]}}, "notes_on_the_results": {"notes": ["Through its 6 Se, Ba shares edges with 3 Ba and 3 U. Through its 6 Se, U shares edges with 6 Ba. That count leaves out Rb.", "The relaxed crystal is itself among the listed phases, one from Alexandria.", "The spins lie 7.9 Å or more apart and hardly couple, so they would be paramagnetic at all but the lowest temperatures.", "Its band edges weren't searched for again with spin–orbit coupling, so its gap with that may be too wide."]}, "run_times": {"relaxation_and_ground_state": ["The learned potential PET-OMat, first guess at the structure, which DFT may not use (12 atoms): 7 s on 4 vCPUs (Intel Xeon).", "r²SCAN+rVV10 single point, 8 runs (12 atoms): from 8 s (3×3×3 k-mesh, light settings) to 29 s (24 k-points, spin-polarised, light settings) on 4 vCPUs, summing to 2.4 min.", "r²SCAN+rVV10 single point, 5 runs (24 atoms, 12 k-points, spin-polarised, light settings): 8 to 20 s each on 16 vCPUs, summing to 60 s.", "r²SCAN+rVV10 relaxation, 4 runs (spin-polarised): from 68 s (12 atoms, 96 k-points, 2 steps) to 3.4 min (24 atoms, 48 k-points, 2 steps) on 16 vCPUs, summing to 8.5 min.", "r²SCAN+rVV10 single point with band energies, 3 runs (24 atoms, spin-polarised): from 20 s (12 k-points, bands at 12 k-points) to 92 s (48 k-points, bands at 69 k-points) on 16 vCPUs (AMD EPYC), summing to 3.0 min.", "r²SCAN+rVV10+SOC single point with band energies (24 atoms, 12 k-points, bands at 12 k-points): 2.1 min on 16 vCPUs (Intel Xeon).", "Together these used 4.0 vCPU-hours."]}}